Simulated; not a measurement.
{"formula": "La2Co3Ru", "space_group": "Cm", "property": "Bader charges", "method": {"name": "r²SCAN, with Bader's analysis of the density", "program": "our DFT code", "known_error": "In our tests on over 100 crystals, our DFT code's and VASP's mean charges of an element differed by 0.01 e in the median, and by about 0.3 e at most, in perchlorates, where our DFT code's match a calculation with all the electrons."}, "notes": ["A Bader charge is not an oxidation state: in a salt it's usually smaller, and in an alloy it also counts how the atoms share the space.", "Our own script averages the atoms' charges, and gives any maximum of the density on a bond between two like atoms of a non-metal or metalloid to those atoms.", "Electrons between the atoms, as in an electride, count as an atom's unless the density has a maximum there.", "The remaining notes are on the crystal's structure and ground state.", "The crystal's structure is within 0.1 Å of space group C2/m.", "r²SCAN puts the magnetic metals Cr, Fe and Co too low in energy beside many of their compounds, so one that has been made can seem unstable, most of all where that element is among its competing phases.", "r²SCAN can give a metal moments that are too large, or that the real one lacks, and can choose the wrong order."], "caution": "The crystal's structure or ground state is in some doubt; see the notes after the results.", "structure": {"cell": {"a": 9.09, "b": 5.011, "c": 5.389, "beta": 120.39}, "sites": [["La", "2a", 0, 0, 0], ["La", "2a", 0.2459, 0, 0.7177], ["Co", "2a", 0.6167, 0, 0.8445], ["Co", "4b", 0.3728, 0.2513, 0.3566], ["Ru", "2a", 0.623, 0, 0.3516]], "relaxed_in": "r²SCAN", "starting_structure": "a guess, made by putting other elements into a known structure and scaling its cell"}, "values": {"mean_charges_e": {"La": 1.12, "Co": -0.42, "Ru": -0.98}, "mean_basin_volumes_Å3": {"La": 20.0, "Co": 15.4, "Ru": 19.9}}, "ground_state": {"method": "r²SCAN", "program": "our DFT code", "energy_above_hull_meV_per_atom": 151, "magnetic_order": "antiferromagnetic"}, "notes_on_the_results": {"notes": ["The remaining notes are on the crystal's structure and ground state.", "The crystal's relaxation began in space group R-3m with 6 atoms in the primitive cell, and didn't keep that symmetry.", "Against the structure on which the magnetic orders were first compared, the lowest one's relaxation strains the crystal by up to 7.9% and shifts atoms by up to 0.07 Å."]}, "run_times": {"this_property": ["Our DFT code, r²SCAN single point with Bader charges (12 atoms, 512 k-points, spin-polarised): 2.3 min on 16 vCPUs (AMD EPYC)."]}}